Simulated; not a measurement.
{"formula": "HgAsO3", "space_group": "P-31m", "property": "band gap", "method": {"name": "HSE06, without phonons or spin–orbit coupling, but for the values that name the coupling", "program": "dft", "known_error": "In our tests on 150 semiconductors to which it gave 1 to 4 eV, HSE06 missed the measured gap by 0.3 eV on average, and was up to about 1 eV too narrow in ionic ones."}, "notes": ["HSE06's band edges were sought on its k-mesh, at points where the ground state's bands lie at or near their edges, and where its own levels pointed to a narrower gap. So a place that symmetry doesn't fix is usually taken from those bands, and is only rough.", "The change that spin–orbit coupling makes to the gap is from HSE06 made self-consistent with it.", "Coordinates of k are in the reciprocal axes of the conventional cell."], "values": {"band_gap_eV": 2.54, "gap_type": "indirect", "valence_top_at": "near k = (0.67, −0.33, 0.23)", "conduction_bottom_at": "A", "least_direct_gap_eV": 2.86, "least_direct_gap_at": "A", "band_gap_with_spin_orbit_eV": 2.54, "least_direct_gap_with_spin_orbit_eV": 2.86}, "structure": {"cell": {"a": 4.861, "c": 7.677}, "sites": [["Hg", "2e", 0, 0, 0.3335], ["As", "2c", "1/3", "2/3", 0], ["O", "6k", 0.3783, 0, 0.1335]], "relaxed_in": "r²SCAN", "starting_structure": "a calculated one from the Materials Project"}, "ground_state": {"method": "r²SCAN", "program": "dft", "energy_above_hull_meV_per_atom": 0, "band_gap_eV": 1.85, "band_gap_with_spin_orbit_eV": 1.85, "magnetic_order": "none"}, "run_times": {"this_property": ["HSE06 single point with band energies, 2 runs (10 atoms): 12 s (24 k-points, bands at 1 k-point) and 20 s (75 k-points, bands at 4 k-points) on 16 vCPUs (Intel Xeon).", "HSE06+SOC single point with band energies (10 atoms, 24 k-points, bands at 1 k-point): 33 s on 16 vCPUs (AMD EPYC).", "Together these used 17 vCPU-minutes."]}}